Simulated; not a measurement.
{"material": "amorphous Zr₃₂Cu₃₁Ta₁₉P₁₈", "nominal_atomic_percent": {"Cu": 31.0, "P": 18.0, "Ta": 19.0, "Zr": 32.0}, "how_its_cells_were_made": "The learned potential PET-MAD-S 1.6 cooled 6 melts of about 100 atoms (starting temperature 2300 to 2800 K) at 26 to 31 K/ps, with its pressure corrected to DFT's, to 45% of their starting temperature, and then to 300 K in a few ps. VASP, in r²SCAN at one k-point, without spin, then relaxed each glass's atoms and volume at 0 K. So fast a quench leaves more disorder than a real glass has, and the composition may really crystallise or unmix.", "cell": "Number 4 of 6. One cell's values scatter about the glass's.", "atoms_in_the_cell": {"Cu": 31, "P": 18, "Ta": 19, "Zr": 32}, "structure": {"method": "A learned potential's quench, relaxed in r²SCAN by VASP.", "cubic_cell_side_angstrom": 11.89, "positions_angstrom": {"Cu": [[5.66, 6.56, 4.91], [5.45, 11.23, 7.43], [1.25, 4.36, 10.05], [5.33, 6.22, 7.29], [6.29, 2.79, 0.77], [9.32, 3.02, 8.55], [4.58, 4.18, 8.41], [6.83, 3.53, 8.81], [3.7, 7.39, 6.04], [2.6, 2.85, 8.69], [3.82, 2.5, 3.43], [4.14, 8.48, 3.92], [1.05, 4.66, 7.63], [10.34, 9.78, 10.12], [10.44, 2.63, 0.95], [1.63, 11.84, 6.12], [9.61, 0.49, 7.28], [10.28, 8.18, 7.72], [11.27, 8.04, 0.12], [5.27, 0.71, 1.32], [9.71, 9.99, 5.81], [0.3, 9.61, 5.33], [3.47, 4.33, 10.71], [3.07, 5.17, 6.43], [11.02, 3.02, 10.43], [7.36, 4.88, 6.91], [4.64, 1.83, 7.65], [3.11, 7.45, 2.06], [1.75, 7.7, 4.51], [0.11, 8.13, 9.58], [3.6, 3.03, 1.06]], "P": [[7.2, 8.63, 9.77], [1.67, 0.88, 3.9], [9.55, 11.57, 3.32], [5.79, 4.72, 3.16], [2.05, 4.88, 1.07], [2.05, 9.26, 8.84], [8.59, 5.27, 8.76], [7.47, 6.28, 0.31], [7.72, 7.69, 4.64], [3.55, 11.82, 11.25], [4.23, 7.54, 10.86], [7.36, 1.48, 10.87], [6.49, 10.06, 1.16], [10.29, 10.92, 0.27], [1.4, 8.78, 1.25], [0.47, 0.61, 9.57], [6.28, 1.62, 6.03], [11.26, 3.1, 5.13]], "Ta": [[8.04, 4.36, 1.92], [7.61, 11.76, 5.02], [9.5, 6.93, 1.84], [0.5, 6.62, 2.42], [7.96, 5.23, 4.43], [7.21, 1.06, 8.36], [11.1, 5.45, 9.36], [0.83, 5.24, 5.09], [8.09, 9.6, 3.17], [2.98, 9.73, 6.4], [11.35, 4.96, 0.34], [10.46, 4.82, 3.4], [6.53, 2.16, 3.47], [5.52, 10.79, 3.26], [11.79, 0.41, 1.97], [9.44, 2.22, 3.25], [8.51, 9.1, 0.22], [5.98, 9.33, 5.54], [2.75, 0.6, 1.68]], "Zr": [[2.9, 11.88, 8.68], [1.48, 2.11, 11.4], [4.83, 2.17, 10.45], [6.21, 6.11, 9.81], [5.21, 3.86, 5.67], [1.02, 10.61, 11.27], [0.89, 7.48, 7.11], [8.08, 0.4, 1.32], [4.17, 0.4, 5.16], [1.73, 6.92, 11.37], [3.95, 9.54, 0.65], [11.75, 10.61, 7.86], [9.76, 0.6, 10.17], [3.26, 5.33, 3.55], [11.2, 0.46, 5.03], [0.93, 3.15, 2.73], [2.07, 10.2, 3.39], [8.24, 10.3, 8.07], [2.19, 2.67, 5.81], [4.88, 5.52, 0.65], [8.47, 3.91, 11.06], [11.73, 2.27, 7.73], [6.17, 11.07, 10.59], [10.95, 9.55, 2.42], [6.3, 7.45, 2.39], [10.25, 5.16, 6.62], [7.75, 7.43, 7.29], [10.48, 7.49, 4.75], [8.68, 2.65, 5.92], [9.37, 7.18, 10.38], [3.01, 6.29, 8.82], [4.89, 8.83, 8.54]]}}, "density": {"method": "The volume that VASP's r²SCAN gave after the learned potential's quench.", "known_error": "Against 31 measured amorphous metals it was 3% high on average, and its root-mean-square error in a change was 9%.", "g_per_cm3": 8.78}, "resistivity": {"method": "Calculated by the Kubo–Greenwood formula, in r²SCAN without spin, by our plane-wave PAW DFT code, at 500 eV on a shifted 3×3×3 mesh. The formula's delta function is broadened to a half-width of 0.1 eV at 1/e of its height. The conductivity is averaged over the axes. The structure is VASP's relaxed one, with no thermal motion, so the temperature enters only by the Fermi function. Spin–orbit coupling, localisation beyond the cell, and a real sample's impurities, voids and surfaces are left out.", "known_error": "It narrowly missed our bar on 93 measured amorphous metals with under 40% of Mn, Fe and Co. It was about 10% low on average, and the root-mean-square error of the logarithm was 26% (32% among films), against 53% for one constant. By a split made afterwards, the 71 that are based on transition metals give 21% against 28%, with 83% of clearly different pairs in the right order, where our bar is 85%. All ten that measure over 300 µΩ cm came out at 0.4 to 0.7 of that. Only one of the 93 held nitrogen, and none was a boride or phosphide of an early transition metal.", "cautions": ["Some of these results are doubtful; see the notes after them."], "at_300_k_microohm_cm": 217.0, "at_other_broadenings_microohm_cm": {"0.05 eV": 245.0, "0.2 eV": 192.0, "0.4 eV": 183.0}, "notes_on_the_results": {"cautions": ["In this cell, the program found no broadening at which the conductivity is level at 300 K.", "The ten checked alloys that were calculated at over 200 µΩ cm came out at 0.5 to 1.4 of their measured values, and mostly too low."]}}, "density_of_states": {"method": "Our sums over the same levels, in r²SCAN without spin, by our plane-wave PAW DFT code, each broadened by exp(−x²/s²) with s = 0.15 eV, and counting both spins.", "known_error": "It wasn't checked against measurements. A measured Sommerfeld coefficient is larger than the bare one, by the electrons' coupling to vibrations and spins.", "at_the_fermi_level_per_ev_and_atom": 0.59}, "run_times": ["r²SCAN ground state and Kubo–Greenwood sums in our DFT code (100 atoms): 316 s on 16 vCPUs (AMD EPYC)."]}